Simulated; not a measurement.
{"material": "amorphous WO₃", "defect": "Zr in place of W", "method": "These results are calculated by density functional theory, in the hybrid HSE06 unless a key names another functional. The film is modelled by 6 periodic cells, with no surface, which were chosen from 7 for a low energy and a wide gap. First the learned potential PET-MAD-S 1.6 quenched them from the melt at about 70 K/ps, with springs to keep hot anions from pairing. r²SCAN then aged each by keeping whichever of over 100 local disturbances lowered it, and r²SCAN+rVV10 relaxed it to zero stress. Plain r²SCAN then relaxed its atoms once more. Each site is a random W atom of a cell. The film only relaxes about the defect, and isn't melted or annealed with it, so an impurity that was there during growth may be bonded otherwise. Our plane-wave PAW DFT code relaxed each charge at fixed volume and spin, first in r²SCAN (500 eV) from distorted starts and from the neighbouring charges' structures, and then in HSE06 (450 eV) from the best of those, at Γ. Spin–orbit coupling and zero-point motion are left out. Charged cells have Kumagai and Oba's correction, and vertical levels that of Gake et al., both in our own code, with the film's dielectric constants from perturbation theory in r²SCAN, at Γ in one to three of its cells.", "known_error": "In our tests, mostly on vacancies, H and main-group guests in oxides and nitrides, a site's thermodynamic level in HSE06 moved by 0.05 eV in VASP at the same structures (root mean square), by 0.2 in a cell four times as large, and by 0.2 with 60% more starts, which moved a mean of six sites by 0.1. Most hardly moved, and a few by 1 eV or more. Those starts moved HSE06's vertical levels by 0.4 eV, and formation energies in both HSE06 and r²SCAN by 0.2, apart from two sites in Si₃N₄. Where we compared them, HSE06's gaps of such cells lay from about 1.5 eV under measured ones (SiO₂ and AlN) to about 1 over (Nb₂O₅), so whether a level near an edge is in a real film's gap isn't settled.", "check_against_measurements": "In HSE06, eleven vertical levels in amorphous oxides were 0.9 eV from measured absorption, photoemission and detrapping energies (root mean square), which misses our bar of 0.6, though an absorption also has the attraction that these leave out. The error in a change was 1.2 eV, against 2.1 for predicting none. HSE06's thermodynamic levels in two silicate glasses failed against redox potentials in melts: under 80% of pairs were in order, and changes were worse than predicting none. A melt compensates each charge and these cells don't, and the errors follow the defect's charge, by about 1 eV for each unit.", "definitions": "A level is the Fermi level at which two relaxed charges are equal in energy, whatever barrier lies between them. A vertical level keeps the atoms of its first charge, and has no attraction between electron and hole. Each method's edges are its own highest filled and lowest empty levels of the same cell with nothing added. They can be tail states, and they and the film's own traps can lie on the miscoordinated atoms that a fast quench leaves. U is the level at which a charge gains an electron less that at which it loses one. It is given only at sites where every carrier is on or beside the defect, and the spin on the Zr changes in both steps with no bond between anions made or broken, so its mean needn't be the difference of the mean levels. A carrier counts as spread if under about half of it lies in a sphere of 15 atoms' volume. So small a cell can't hold a shallow, hydrogen-like state. A state with no unpaired electron is spin-restricted. Each method has its own state of each charge, which is the lowest that it found, except that one with a spread carrier has to be 0.7 eV lower to count, and one with a carrier trapped elsewhere 0.5 eV. Charges that weren't tried can be lower, as the film itself can trap further carriers. A bond is any contact within 0.45 Å of the covalent radii's sum that no third atom bridges at over 80°. Formation energies have the Fermi level at the method's own valence edge, and exchange atoms with ω-Zr and bcc W. They leave out what the glass itself gained, where undoing the defect shows a gain. If the Zr held all the change, its formal valence would be the charge plus 6. An atom's spin or share is that in its Voronoi cell.", "charges_tried": ["0", "−1", "−2", "−3"], "site": "2 of 6", "place_angstrom": [-1.37, 7.89, 5.78], "bonds_of_the_W_that_was_there_in_r2scan": "O at 1.68, O at 1.90, O at 1.90, O at 1.90, O at 1.91 Å", "the_host_cells_atoms_by_number_of_bonds_in_r2scan": {"O": {"1": 19, "2": 58, "3": 4}, "W": {"5": 15, "6": 12}}, "structure_before_relaxing_made_from_the_r2scan_host": {"lattice_angstrom": [[9.794, -2.125, -1.981], [-2.135, 13.825, -0.435], [-2.049, -0.356, 15.87]], "positions_angstrom": {"O1": [0.78, 3.39, 9.56], "O2": [3.49, 8.09, 4.12], "O3": [7.04, 2.74, 9.49], "O4": [1.78, 6.83, 13.03], "O5": [-0.27, 7.88, 4.5], "O6": [2.2, 2.24, 11.39], "O7": [0.36, 8.74, 12.01], "O8": [5.17, 2.15, 13.73], "O9": [0.74, 8.05, 9.53], "O10": [2.7, 1.98, 8.86], "O11": [0.16, 4.12, 12.23], "O12": [7.6, 4.04, 3.63], "O13": [1.6, 5.73, 10.34], "O14": [3.06, 12.86, 13.17], "O15": [6.7, 0.85, 7.59], "O16": [-3.79, 3.27, 6.78], "O17": [1.76, 8.35, 6.34], "O18": [1.14, 0.55, 2.62], "O19": [4.11, 7.85, 7.88], "O20": [4.82, 11.45, 7.98], "O21": [-0.67, 11.83, 12.25], "O22": [6.52, 8.84, 3.23], "O23": [2.65, 3.65, 4.34], "O24": [5.3, 9.58, 9.91], "O25": [6.31, 9.47, 0.43], "O26": [5.66, 7.58, 5.26], "O27": [7.62, 1.53, 2.69], "O28": [-0.51, 7.17, 7.31], "O29": [4.57, 9.78, -1.5], "O30": [6.61, 11.49, 11.21], "O31": [6.63, 1.05, 11.46], "O32": [2.16, 10.66, 11.9], "O33": [4.09, 12.03, 10.43], "O34": [2.71, 9.66, 9.32], "O35": [6.29, 10.6, 5.08], "O36": [6.04, -1.4, 5.83], "O37": [7.24, 10.96, 8.69], "O38": [0.91, 2.49, 6.71], "O39": [-0.95, 12.37, 6.04], "O40": [4.49, 6.76, 13.22], "O41": [4.12, 0.53, 11.91], "O42": [4.49, 6.75, 10.45], "O43": [-1.43, 12.28, 0.73], "O44": [1.27, 5.13, 7.83], "O45": [3.73, 10.32, 1.22], "O46": [3.11, 4.63, 12.0], "O47": [-1.84, 11.45, 8.54], "O48": [4.05, 9.77, 6.14], "O49": [-1.33, 9.64, 6.51], "O50": [4.67, 7.76, 1.75], "O51": [3.35, -2.22, 14.69], "O52": [6.8, 6.34, 3.0], "O53": [5.23, 2.81, 2.49], "O54": [-1.17, 12.67, 15.07], "O55": [3.34, 6.13, 5.99], "O56": [4.64, 10.45, 12.72], "O57": [8.07, -0.23, 9.7], "O58": [1.12, 7.19, -2.17], "O59": [-1.34, 3.92, 7.62], "O60": [4.84, 0.87, 9.53], "O61": [8.77, 12.58, -2.27], "O62": [6.22, 11.8, -0.82], "O63": [7.95, -0.48, 4.18], "O64": [2.14, -0.45, 10.26], "O65": [5.45, 3.62, 5.12], "O66": [0.21, 10.73, 9.99], "O67": [8.89, 9.77, 1.45], "O68": [9.02, -2.04, 2.27], "O69": [4.41, 5.65, 3.75], "O70": [6.64, -0.77, 1.62], "O71": [-0.5, 9.56, 14.3], "O72": [-0.48, 2.97, 0.3], "O73": [-2.44, 10.33, 10.89], "O74": [-2.66, 11.1, 14.05], "O75": [-1.06, 5.86, 9.65], "O76": [9.3, 0.35, 1.03], "O77": [1.97, 3.11, 1.66], "O78": [3.4, 3.76, 6.96], "O79": [1.06, 7.68, 15.47], "O80": [2.87, 8.23, 11.2], "O81": [6.25, 12.9, 6.28], "W82": [4.08, 8.39, 9.59], "W83": [7.8, 10.71, 0.57], "W84": [3.86, 4.46, 5.2], "W85": [0.3, 6.44, 8.84], "W86": [5.02, 11.34, 6.17], "W87": [3.14, 0.95, 10.46], "W88": [7.45, 0.43, 5.83], "W89": [0.37, 7.89, 13.74], "W90": [-0.54, 11.38, 13.96], "W91": [6.66, 1.11, 9.43], "W92": [7.64, 9.24, 4.65], "W93": [8.11, -0.36, 2.34], "W94": [3.12, 11.07, 13.69], "W95": [0.65, 2.07, 1.54], "W96": [-1.53, 11.64, 10.33], "W97": [1.44, 4.02, 11.14], "W98": [1.84, 3.31, 7.85], "W99": [6.46, 2.58, 3.63], "W100": [1.38, 9.58, 10.7], "W101": [4.5, 9.05, 0.44], "W102": [3.37, 8.0, 5.96], "W103": [5.62, 11.82, 9.71], "W104": [3.34, 6.47, 12.02], "W105": [5.26, 7.28, 3.53], "W106": [-3.26, 12.57, 14.91], "W107": [5.8, 0.74, 13.03], "Zr108": [-1.37, 7.89, 5.78]}}, "gap_in_hse06_ev": 3.94, "gap_in_r2scan_ev": 2.89, "levels": [{"charges": "0/−1", "above_valence_edge_in_hse06_ev": 2.35, "below_conduction_edge_in_hse06_ev": 1.58, "above_valence_edge_in_r2scan_ev": 1.46, "notes_on_hse06": ["Here the spin changes on the atoms beside the Zr, and hardly on the Zr itself."]}, {"charges": "−1/−2", "above_valence_edge_in_hse06_ev": 2.56, "below_conduction_edge_in_hse06_ev": 1.37, "above_valence_edge_in_r2scan_ev": 1.76, "notes_on_hse06": ["Here the spin changes on the atoms beside the Zr, and hardly on the Zr itself."]}, {"charges": "−2/−3", "above_valence_edge_in_hse06_ev": 3.63, "below_conduction_edge_in_hse06_ev": 0.31, "above_valence_edge_in_r2scan_ev": 2.89, "notes_on_hse06": ["Here a carrier lies mainly on the film's atoms beyond the defect's first neighbours at charge −3, in a trap that the film has anyway or that the defect made."]}], "vertical_levels": [{"from_charge": "−1", "to_charge": "−2", "above_valence_edge_in_hse06_ev": 4.28, "below_conduction_edge_in_hse06_ev": -0.34, "notes_on_hse06": ["Here it lies within the conduction band."]}, {"from_charge": "−2", "to_charge": "−1", "above_valence_edge_in_hse06_ev": 0.8, "below_conduction_edge_in_hse06_ev": 3.14}], "states_in_hse06": [{"charge": "0", "unpaired_electrons": 0, "carriers": "on or beside the defect", "lowest_of_the_charges_tried_at_fermi_levels": "below 2.35 eV", "formation_energy_in_r2scan_ev": -0.46, "bonds_of_the_added_Zr": "O at 1.98, O at 2.00, O at 2.06, O at 2.07, O at 2.19, O at 2.23 Å", "new_bonds_between_anions": ["O5–O17 at 1.45 Å"], "other_minima": [{"uncorrected_energy_over_this_in_hse06_ev": 1.13, "unpaired_electrons": 2, "carriers": "some trapped elsewhere in the film"}], "unpaired_electrons_tried_in_either_method": [0, 2], "starts": {"HSE06": 4, "r²SCAN": 21}, "largest_force_ev_per_angstrom": 0.025, "relaxed_positions_of_atoms_that_moved_over_0.15_angstrom": {"O1": [0.9, 3.32, 9.63], "O2": [3.38, 8.19, 3.36], "O3": [7.18, 2.43, 9.26], "O4": [1.48, 6.81, 13.25], "O5": [0.48, 7.54, 4.3], "O6": [2.34, 2.25, 11.45], "O7": [0.27, 8.91, 12.35], "O8": [5.33, 2.29, 13.47], "O9": [0.47, 7.99, 10.0], "O10": [2.96, 2.14, 8.93], "O11": [0.07, 3.85, 12.26], "O12": [7.97, 3.99, 3.96], "O13": [1.5, 5.67, 10.52], "O15": [6.53, 0.52, 7.47], "O17": [1.31, 8.33, 5.19], "O19": [3.88, 7.36, 8.47], "O20": [4.55, 11.13, 7.94], "O22": [6.47, 8.68, 3.31], "O23": [2.72, 3.51, 4.23], "O25": [6.46, 9.51, 0.44], "O26": [5.12, 7.44, 5.02], "O27": [7.82, 1.55, 2.82], "O28": [0.09, 7.37, 7.48], "O31": [6.7, 0.92, 11.36], "O33": [3.98, 11.9, 10.41], "O34": [2.6, 9.43, 9.56], "O35": [6.0, 10.07, 5.33], "O36": [5.79, -1.71, 5.73], "O37": [7.16, 10.85, 8.62], "O38": [1.05, 2.49, 6.84], "O39": [-1.25, 12.63, 6.01], "O40": [4.11, 6.74, 13.82], "O42": [4.5, 6.73, 11.08], "O44": [1.33, 5.12, 7.99], "O45": [4.02, 10.2, 1.42], "O46": [2.92, 4.64, 12.33], "O47": [-1.66, 11.48, 8.5], "O48": [3.57, 9.44, 6.03], "O49": [-1.16, 9.84, 6.42], "O50": [5.05, 7.47, 1.39], "O52": [7.01, 6.18, 3.0], "O53": [5.74, 3.16, 2.38], "O55": [2.93, 6.16, 5.51], "O57": [7.96, -0.53, 9.53], "O58": [0.89, 7.37, -1.84], "O59": [-1.24, 3.5, 7.8], "O60": [4.85, 0.68, 9.51], "O63": [7.82, -0.63, 4.1], "O65": [5.44, 3.72, 4.99], "O66": [0.26, 10.75, 10.14], "O67": [8.99, 9.94, 1.48], "O69": [4.43, 5.58, 3.49], "O70": [6.69, -0.59, 1.49], "O71": [-0.55, 9.69, 14.61], "O75": [-1.15, 5.83, 9.36], "O78": [3.41, 3.93, 6.84], "O79": [1.03, 7.78, 15.67], "O80": [2.7, 8.1, 11.49], "O81": [6.0, 12.51, 6.17], "W82": [4.0, 8.19, 9.95], "W84": [3.8, 4.49, 5.04], "W85": [0.36, 6.45, 9.03], "W86": [4.76, 11.1, 6.16], "W88": [7.35, 0.21, 5.74], "W89": [0.21, 7.97, 14.01], "W91": [6.66, 0.83, 9.28], "W98": [1.98, 3.38, 7.91], "W99": [6.69, 2.76, 3.71], "W100": [1.29, 9.52, 10.9], "W101": [4.67, 9.06, 0.39], "W102": [3.28, 7.95, 5.06], "W103": [5.47, 11.53, 9.69], "W104": [3.17, 6.45, 12.46], "W105": [5.5, 7.04, 3.13], "Zr108": [-0.79, 7.91, 5.79]}}, {"charge": "−1", "unpaired_electrons": 1, "carriers": "on or beside the defect", "lowest_of_the_charges_tried_at_fermi_levels": "above 2.35 eV and below 2.56 eV", "formation_energy_in_r2scan_ev": 1.0, "correction_included_in_hse06_ev": 0.03, "bonds_of_the_added_Zr": "O at 1.98, O at 2.04, O at 2.08, O at 2.10, O at 2.11, O at 2.32 Å", "atoms_with_most_spin": [{"atom": "O5", "spin": 0.96, "from_the_added_atom_angstrom": 2.0, "bonds": "Zr at 1.98 Å"}], "other_minima": [{"uncorrected_energy_over_this_in_hse06_ev": 1.23, "unpaired_electrons": 1}], "unpaired_electrons_tried_in_either_method": [1], "starts": {"HSE06": 3, "r²SCAN": 13}, "largest_force_ev_per_angstrom": 0.038, "relaxed_positions_of_atoms_that_moved_over_0.15_angstrom": {"O1": [0.91, 3.39, 9.65], "O2": [3.36, 8.13, 3.96], "O5": [-0.16, 7.87, 3.93], "O7": [0.35, 8.8, 12.15], "O9": [0.65, 8.02, 9.75], "O10": [2.94, 2.14, 8.97], "O11": [0.17, 3.98, 12.32], "O12": [7.84, 4.05, 3.63], "O13": [1.59, 5.73, 10.54], "O16": [-3.6, 3.42, 6.78], "O17": [1.38, 8.25, 5.87], "O19": [3.73, 7.86, 7.8], "O24": [5.2, 9.49, 9.74], "O26": [5.38, 7.56, 5.3], "O28": [-0.39, 7.14, 7.51], "O30": [6.5, 11.37, 11.18], "O35": [6.11, 10.44, 5.22], "O38": [1.1, 2.52, 6.84], "O39": [-1.11, 12.71, 5.97], "O40": [4.54, 6.8, 13.08], "O42": [4.32, 6.7, 10.33], "O44": [1.38, 5.17, 8.0], "O45": [3.79, 10.27, 1.39], "O47": [-1.72, 11.62, 8.48], "O48": [3.69, 9.79, 6.06], "O49": [-1.14, 9.96, 6.44], "O52": [6.87, 6.36, 3.25], "O53": [5.49, 3.03, 2.37], "O55": [3.15, 6.17, 5.83], "O59": [-1.13, 3.74, 7.76], "O60": [4.86, 0.7, 9.54], "O65": [5.48, 3.73, 5.0], "O73": [-2.5, 10.32, 10.68], "O78": [3.49, 3.88, 6.93], "O81": [6.13, 12.77, 6.27], "W82": [3.91, 8.35, 9.49], "W85": [0.29, 6.41, 9.0], "W86": [4.82, 11.28, 6.13], "W92": [7.7, 9.38, 4.62], "W98": [2.02, 3.4, 7.93], "W99": [6.62, 2.75, 3.6], "W102": [3.1, 8.03, 5.69], "Zr108": [-0.93, 8.01, 5.75]}}, {"charge": "−2", "unpaired_electrons": 0, "lowest_of_the_charges_tried_at_fermi_levels": "above 2.56 eV and below 3.63 eV", "formation_energy_in_r2scan_ev": 2.76, "correction_included_in_hse06_ev": 0.25, "bonds_of_the_added_Zr": "O at 1.74, O at 2.18, O at 2.19, O at 2.20, O at 2.21, O at 2.42 Å", "unpaired_electrons_tried_in_either_method": [0, 2], "starts": {"HSE06": 2, "r²SCAN": 9}, "largest_force_ev_per_angstrom": 0.014, "relaxed_positions_of_atoms_that_moved_over_0.15_angstrom": {"O1": [0.97, 3.37, 9.64], "O2": [3.34, 8.2, 4.05], "O5": [-0.27, 7.85, 3.95], "O6": [2.39, 2.26, 11.46], "O10": [2.97, 2.09, 8.93], "O11": [0.24, 3.99, 12.31], "O13": [1.68, 5.73, 10.53], "O16": [-3.59, 3.41, 6.8], "O17": [1.46, 8.32, 6.06], "O19": [3.84, 7.85, 7.86], "O22": [6.39, 8.98, 3.33], "O26": [5.41, 7.57, 5.34], "O28": [-0.41, 7.01, 7.45], "O35": [6.12, 10.48, 5.27], "O38": [1.11, 2.5, 6.82], "O39": [-1.16, 12.85, 5.92], "O44": [1.44, 5.14, 7.99], "O47": [-1.65, 11.68, 8.43], "O48": [3.74, 9.83, 6.17], "O49": [-1.12, 10.1, 6.29], "O52": [6.8, 6.42, 3.24], "O53": [5.42, 3.01, 2.31], "O55": [3.17, 6.19, 5.9], "O59": [-1.1, 3.76, 7.74], "O60": [4.91, 0.7, 9.53], "O65": [5.36, 3.7, 4.93], "O69": [4.28, 5.75, 3.65], "O73": [-2.48, 10.36, 10.6], "O75": [-0.99, 5.74, 9.75], "O78": [3.49, 3.85, 6.89], "W84": [3.79, 4.6, 5.05], "W86": [4.84, 11.32, 6.18], "W92": [7.72, 9.46, 4.56], "W98": [2.06, 3.36, 7.9], "W99": [6.52, 2.77, 3.57], "W102": [3.14, 8.06, 5.79], "Zr108": [-0.89, 8.03, 5.57]}}, {"charge": "−3", "unpaired_electrons": 1, "carriers": "some trapped elsewhere in the film", "lowest_of_the_charges_tried_at_fermi_levels": "above 3.63 eV", "formation_energy_in_r2scan_ev": 5.65, "correction_included_in_hse06_ev": 0.35, "bonds_of_the_added_Zr": "O at 1.74, O at 2.18, O at 2.19, O at 2.19, O at 2.19, O at 2.43 Å", "atoms_with_most_spin": [{"atom": "W106", "spin": 0.58, "from_the_added_atom_angstrom": 8.2, "bonds": "O at 1.79, O at 1.90, O at 1.93, O at 1.95, O at 2.01, O at 2.13 Å"}], "unpaired_electrons_tried_in_either_method": [1], "starts": {"HSE06": 2, "r²SCAN": 7}, "largest_force_ev_per_angstrom": 0.021, "relaxed_positions_of_atoms_that_moved_over_0.15_angstrom": {"O1": [0.95, 3.37, 9.64], "O2": [3.32, 8.19, 4.04], "O5": [-0.28, 7.86, 3.95], "O6": [2.37, 2.25, 11.47], "O10": [2.98, 2.13, 8.95], "O11": [0.24, 3.99, 12.32], "O13": [1.68, 5.72, 10.53], "O16": [-3.61, 3.42, 6.8], "O17": [1.45, 8.3, 6.07], "O19": [3.84, 7.86, 7.85], "O22": [6.39, 8.98, 3.34], "O26": [5.39, 7.58, 5.33], "O28": [-0.43, 7.0, 7.45], "O35": [6.12, 10.48, 5.29], "O38": [1.12, 2.49, 6.83], "O39": [-1.15, 12.83, 5.95], "O44": [1.44, 5.14, 7.99], "O47": [-1.67, 11.65, 8.45], "O48": [3.73, 9.82, 6.15], "O49": [-1.13, 10.08, 6.3], "O52": [6.8, 6.43, 3.22], "O53": [5.43, 2.98, 2.32], "O55": [3.18, 6.18, 5.9], "O59": [-1.11, 3.77, 7.74], "O60": [4.88, 0.67, 9.51], "O65": [5.38, 3.71, 4.94], "O69": [4.28, 5.75, 3.65], "O73": [-2.5, 10.35, 10.64], "O75": [-1.0, 5.74, 9.77], "O78": [3.49, 3.85, 6.89], "W84": [3.81, 4.58, 5.05], "W86": [4.83, 11.32, 6.18], "W92": [7.71, 9.45, 4.58], "W98": [2.06, 3.37, 7.91], "W99": [6.56, 2.73, 3.55], "W102": [3.14, 8.05, 5.79], "Zr108": [-0.91, 8.03, 5.57]}}]}